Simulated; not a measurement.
{"formula": "Y2Sc4Te9", "space_group": "P-3c1", "property": "relaxed structure and formation energy", "method": {"name": "r²SCAN+rVV10", "program": "dft"}, "notes": ["A learned potential took the relaxation's first steps, and DFT finished it. No distortion of lower symmetry was looked for, except any that an order of spins or orbitals brings, so the crystal may be unstable against one.", "The values with spin–orbit coupling rest on a further run, with no atom moved. All the others leave it out.", "The hull is built from a list of measured and predicted phases of these elements, in the same method. Most of those were relaxed by a learned potential and then loosely by DFT, which in a few left the potential's cell as it was.", "In our tests the cohesive energies of 22 transition metals missed by 0.4 eV per atom on average, and a compound carries its elements' errors in proportion.", "A label such as Sc1 counts that element's sites, in the structure's order.", "The formation energy is relative to hcp Y (ferromagnetic in r²SCAN+rVV10, unlike the real metal; the moments lower that metal by about 40 meV per Y atom), hcp Sc (ferromagnetic in r²SCAN+rVV10, unlike the real metal; the moments lower that metal by about 40 meV per Sc atom) and trigonal Te.", "Our list of phases has no other structure of this formula, so none was compared.", "Without spin–orbit coupling, a narrow gap in r²SCAN+rVV10 of a compound of Sb, Te, Hg or Tl can be too wide as well as too narrow.", "With spin–orbit coupling a gap in r²SCAN+rVV10 is usually too narrow, so it needn't be nearer the real one than the gap without."], "caution": "Some of these results are doubtful; see the notes after them.", "structure": {"cell": {"a": 7.372, "c": 20.285}, "sites": [["Y", "4c", 0, 0, 0.1568], ["Sc", "4d", "1/3", "2/3", 0.0065], ["Sc", "4d", "1/3", "2/3", 0.3267], ["Te", "6f", 0.3308, 0, 0.25], ["Te", "12g", 0.014, 0.361, 0.9178]], "relaxed_in": "r²SCAN+rVV10", "before_relaxation": {"source": "a calculated one from the Alexandria database", "space_group": "P-3c1", "cell": {"a": 7.417, "c": 20.448}, "sites": [["Y", "4c", 0, 0, 0.1575], ["Sc", "4d", "1/3", "2/3", 0.0054], ["Sc", "4d", "1/3", "2/3", 0.3275], ["Te", "6f", 0.3312, 0, 0.25], ["Te", "12g", 0.0129, 0.3605, 0.9177]]}}, "values": {"formation_energy_eV_per_atom": -1.471, "energy_above_hull_meV_per_atom": 52, "cohesive_energy_eV_per_atom": 4.68, "band_gap_eV": 0.91, "gap_is_direct": true, "least_direct_gap_eV": 0.91, "density_g_per_cm3": 5.24, "volume_Å3_per_atom": 31.82, "magnetic_order": "none", "formation_energy_with_spin_orbit_eV_per_atom": -1.462, "band_gap_with_spin_orbit_eV": 0.66, "least_direct_gap_with_spin_orbit_eV": 0.66, "dimensions_of_bonding": 3, "is_polar": false, "nearest_neighbours_Å": {"Sc–Te": 2.9, "Y–Te": 3.02}, "neighbours": {"Y": "6 Te (3 at 3.02 and 3 at 3.09 Å) [YTe₆ octahedron, angles 86 to 97°]", "Sc1": "6 Te (3 at 2.90 and 3 at 2.92 Å) and 1 Sc at 3.65 Å [ScTe₆ octahedron, angles 86 to 95°]", "Sc2": "6 Te (3 at 2.92 and 3 at 2.96 Å) and 1 Sc at 3.65 Å [ScTe₆ octahedron, angles 85 to 94°]", "Te1": "2 Sc at 2.92 Å and 2 Y at 3.09 Å", "Te2": "3 Sc (1 at 2.90, 1 at 2.92 and 1 at 2.96 Å) and 1 Y at 3.02 Å"}, "shortest_distances_of_other_pairs_Å": {"Y–Y": 3.78}, "lowest_mixture_of_other_formulas": [{"formula": "Sc2Te3", "space_group": "Fddd", "share_of_atoms": 0.667, "formation_energy_eV_per_atom": -1.442, "structure_is_from": "the Materials Project"}, {"formula": "Y2Te3", "space_group": "Fddd", "share_of_atoms": 0.333, "formation_energy_eV_per_atom": -1.685, "structure_is_from": "the Materials Project"}], "energy_above_that_mixture_meV_per_atom": 52}, "notes_on_the_results": {"notes": ["Through its 6 Te, Y shares a face with 1 Y, edges with 3 Sc, and corners with 9 Sc. Through its 6 Te, Sc1 shares a face with 1 Sc, edges with 3 Sc, and corners with 6 Y and 3 Sc (Sc–Te–Sc 136°). Through its 6 Te, Sc2 shares a face with 1 Sc, edges with 3 Y, and corners with 3 Y and 6 Sc (Sc–Te–Sc 129 to 136°).", "No moments survive from a start with parallel spins.", "The band gap is direct, at Γ. The conduction bands are as low at M, to within 0.01 eV.", "Its band edges weren't searched for again with spin–orbit coupling, so its gap with that may be too wide."], "on_the_method": {"known_error": "On compounds with a large volume per atom in our tests, it missed measured formation enthalpies by 0.06 eV per atom and volumes by 1.7% on average. Its competing phases and elements may have used any of our builds. Put on one zero, their energies agreed within 0.13 meV per atom in nine of ten, but about one magnetic run in fifty ended in another state."}}, "run_times": {"relaxation_and_ground_state": ["The learned potential PET-MAD, first guess at the structure, which DFT may not use (30 atoms): 12 s on 4 vCPUs (Intel Xeon).", "r²SCAN+rVV10 single point, 4 runs (30 atoms): from 7 s (36 k-points) to 14 s (72 k-points) on 16 vCPUs (AMD EPYC), summing to 45 s.", "r²SCAN+rVV10 relaxation (30 atoms, 36 k-points, 5 steps): 15 s on 16 vCPUs (AMD EPYC).", "r²SCAN+rVV10 single point with band energies, 2 runs (30 atoms, 36 k-points): 10 s (bands at 10 k-points) and 26 s (bands at 33 k-points) on 16 vCPUs (AMD EPYC).", "r²SCAN+rVV10+SOC single point with band energies (30 atoms, 36 k-points, bands at 9 k-points): 39 s on 16 vCPUs (AMD EPYC).", "Together these used 37 vCPU-minutes."]}}